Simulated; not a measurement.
{"material": "amorphous SiO₂/largely crystalline HfO₂ with an oxide layer of 50% Lu and 50% Pm", "family": "dipole layers between amorphous silica and largely crystalline hafnia", "design": {"dopant": "Lu", "codopant": "Pm", "share": 50}, "added_cations_1e14_per_cm2": {"Lu": 3.63, "Pm": 3.63}, "method": "Learned potentials made this structure. NEP89 quenched the two films, and PET-MAD relaxed them, and then, with every mass set to 25 u, melted the middle of the stack at 5000 K, held it at 3200 K for 4.5 ps, cooled it to 1400 K in 9 ps and then to 100 K, and relaxed it. r²SCAN in our DFT code at 500 eV (PAW, Γ point, dipole correction) then relaxed it for up to 12 steps, towards 0.12 eV/Å. Atoms tagged 0 stayed where the potentials put them, and those tagged 2 moved as one body. The undoped stacks' and crystalline oxides' values were calculated beforehand in our DFT code, with the same PAW files. A threshold shift is the vacuum step of a blank, which is the same stack with a layer of HfO₂, less this stack's. The learned potential is poor for open 4f shells, so it melted La in place of Pm, and only the DFT relaxation tells the two apart. There Pm is trivalent, with its 4f electrons held in the core, so their levels are left out of the gap.", "check_against_measurements": "This method missed its check: for six elements, differences between mean shifts were 0.32 V off, where 0.25 was allowed and predicting no change gives 0.44. That supports a large change's direction, and not its size. The other quantities are unchecked. No measured shift was compared for Lu. No measured shift was compared for Pm.", "limits": "There is no silicon channel, gate metal or fixed charge, and the layer was put at the interface by hand. The potentials have no explicit long-range electrostatics. PET-MAD's energies favour large dipoles more than r²SCAN's do, so it probably exaggerates differences between layers. The slab's free faces can set its gap. The melt's height is fixed by an assumed volume for each oxide, which the added thickness mostly repeats.", "note": "This is one small glass. Its step scatters from glass to glass by 0.6 to 1.2 V, depending on the layer, so only the mean of many is a prediction. A state's shares are as our DFT code divides it among the atoms, and another division would give other shares.", "caution": "Some of these results are doubtful; see the notes after them.", "zero_of_the_shifts": "The blank only adds HfO₂ to HfO₂, which should shift nothing, yet its vacuum step lies 0.26 ± 0.05 V from that of the stack with no layer, for an unknown cause. So the zero of these shifts is unsure by about that much, and those from the blank were mostly more negative than the measured ones.", "threshold_shift_of_all_cells_V": {"mean": -0.48, "standard_error": 0.073, "cells": 127, "mean_from_the_stack_with_no_layer": -0.215}, "r2SCAN": {"vacuum_step_hafnia_less_silica_eV": -0.889, "slab_gap_eV": 3.95, "highest_filled_state_shares": {"O": 0.92, "Si": 0.0, "Hf": 0.02, "Pm": 0.01, "Lu": 0.05}, "lowest_empty_state_shares": {"O": 0.52, "Si": 0.05, "Hf": 0.06, "Pm": 0.33, "Lu": 0.04}, "threshold_shift_V": -0.213, "largest_force_left_eV_per_angstrom": 0.103, "dopants": {"Lu": {"effective_coordination_number": 4.88, "oxygen_bond_angstrom": 2.208, "share_of_its_oxygens_on_Si": 0.56, "share_of_its_oxygens_on_Hf": 0.38}, "Pm": {"effective_coordination_number": 5.74, "oxygen_bond_angstrom": 2.412, "share_of_its_oxygens_on_Si": 0.55, "share_of_its_oxygens_on_Hf": 0.45}}, "Si_O_Si_bridges": 41, "oxygens_on_one_Si": 15, "O_O_bonds": 0}, "structure_from_the_learned_potentials": {"cell_angstrom": [10.5, 10.5, 29.0], "elements": "O Si O Si O O Si Si O Si O Si O O O O Si O O O O Si Si O O O Si O O O O O Si O O O O Si O O O O Si O O Si Si Si O O O Si O O Si O O O O O O Si Si O O O O O Si Si Si Si O O O O O Hf O Hf O Hf O O O O Hf O O O Hf O O O Hf Hf O O O O O Hf O O O Hf O O O O O Hf Hf Hf Hf Hf Hf O O Hf O O O O Hf Hf O Hf O O Hf O Hf O O O O Hf Hf Hf O O O O Pm Lu Lu O Lu Pm O O O O Pm Lu O O O O O O O Pm", "tags": "11000111100000111010100001100110101010001001010000001100100111111111110012121112111122121221121111122122122212211212212221221212222211112212121111111111111111111111", "positions_angstrom": [[1.991, 0.143, 10.258], [8.896, 8.666, 17.889], [5.775, 4.204, 5.514], [0.482, 7.724, 6.157], [7.397, 4.171, 7.524], [5.303, 1.268, 11.544], [5.742, 0.897, 10.027], [4.757, 7.812, 11.716], [9.535, 4.23, 11.845], [7.151, 4.893, 6.077], [1.87, 5.605, 8.393], [2.647, 4.184, 8.403], [4.549, 8.046, 6.415], [10.038, 4.964, 7.389], [6.623, 2.266, 9.556], [6.978, 5.053, 10.365], [6.354, 6.376, 9.763], [0.224, 9.252, 5.613], [7.428, 7.656, 9.714], [6.677, 8.81, 7.528], [6.306, 8.093, 12.225], [1.114, 0.074, 6.065], [10.056, 5.0, 5.757], [2.691, 8.866, 8.318], [0.391, 0.531, 7.434], [8.961, 6.82, 12.007], [9.496, 8.086, 14.909], [0.072, 7.45, 7.733], [1.223, 1.496, 5.284], [10.128, 5.923, 9.859], [8.72, 2.114, 12.86], [8.544, 4.627, 5.253], [3.253, 9.804, 9.597], [0.797, 4.043, 5.277], [4.025, 8.957, 10.78], [3.434, 2.932, 5.568], [6.837, 10.207, 9.811], [5.918, 7.465, 7.046], [4.088, 4.281, 7.667], [10.306, 6.548, 5.275], [0.348, 8.548, 14.1], [8.363, 1.619, 7.619], [0.286, 5.98, 8.413], [1.096, 5.827, 12.047], [2.669, 10.062, 6.119], [7.6, 7.215, 12.834], [9.507, 0.617, 8.241], [7.537, 9.067, 8.874], [5.611, 6.534, 8.338], [2.092, 7.518, 6.105], [8.942, 9.605, 8.346], [4.738, 3.371, 6.471], [7.719, 7.459, 17.539], [9.965, 1.045, 9.748], [7.131, 2.637, 8.008], [1.788, 3.089, 7.531], [2.849, 3.883, 9.967], [5.706, 2.26, 7.241], [6.842, 6.506, 6.109], [10.431, 0.582, 14.487], [4.387, 0.425, 9.19], [0.56, 0.68, 10.879], [0.695, 10.043, 13.471], [9.442, 6.528, 15.217], [3.751, 7.24, 12.811], [2.236, 10.44, 13.3], [7.036, 5.828, 13.471], [0.816, 2.066, 11.755], [10.131, 2.916, 12.67], [10.101, 5.745, 11.477], [1.808, 2.898, 5.893], [3.081, 8.616, 6.753], [8.923, 7.946, 19.552], [2.102, 9.056, 23.743], [9.217, 0.167, 20.174], [5.602, 9.054, 23.739], [3.833, 8.583, 17.891], [0.332, 6.994, 19.607], [0.32, 5.661, 18.046], [3.853, 2.657, 23.305], [8.754, 2.296, 18.924], [4.024, 1.329, 19.493], [7.75, 9.891, 18.173], [0.583, 3.342, 19.215], [3.855, 4.126, 21.914], [7.354, 4.125, 21.923], [5.309, 4.145, 18.553], [2.111, 6.613, 23.688], [3.7, 0.964, 17.577], [0.352, 4.129, 21.926], [7.352, 2.652, 23.31], [10.487, 10.104, 11.964], [5.558, 0.06, 20.075], [9.102, 6.612, 23.694], [3.824, 7.049, 19.543], [0.198, 1.434, 19.552], [0.713, 0.776, 17.763], [9.094, 9.068, 16.161], [2.067, 5.624, 20.073], [2.106, 3.805, 23.735], [7.356, 1.4, 21.723], [5.03, 1.777, 15.944], [3.86, 6.654, 21.729], [0.345, 1.403, 21.728], [2.056, 8.105, 19.602], [5.605, 5.243, 22.211], [0.35, 9.375, 21.929], [7.355, 6.653, 21.732], [3.834, 5.634, 18.105], [3.851, 9.374, 21.922], [9.1, 3.804, 23.743], [9.281, 4.17, 18.411], [2.072, 4.468, 18.258], [3.854, 7.905, 23.316], [1.957, 9.608, 18.046], [0.352, 7.908, 23.323], [9.102, 5.244, 22.219], [2.133, 0.402, 19.921], [5.604, 1.36, 23.675], [7.352, 7.905, 23.319], [3.851, 1.399, 21.723], [5.754, 7.842, 19.29], [7.354, 9.372, 21.925], [5.604, 6.61, 23.689], [5.839, 8.765, 17.35], [0.351, 2.656, 23.313], [5.937, 2.297, 19.052], [5.603, 10.488, 22.206], [0.354, 6.655, 21.737], [9.1, 9.056, 23.747], [2.101, 10.492, 22.212], [5.6, 3.802, 23.736], [7.342, 6.619, 19.583], [3.505, 3.252, 19.153], [0.467, 3.348, 13.973], [9.136, 5.444, 20.084], [2.1, 1.364, 23.68], [9.101, 10.492, 22.213], [7.404, 0.88, 19.554], [2.105, 5.245, 22.213], [9.05, 4.161, 16.459], [9.098, 1.361, 23.686], [0.096, 8.569, 18.082], [5.536, 5.46, 20.139], [7.978, 0.52, 14.494], [0.414, 4.893, 15.454], [1.555, 1.377, 15.778], [4.22, 3.742, 12.489], [3.102, 5.255, 11.563], [3.146, 7.829, 15.123], [3.483, 1.818, 14.75], [5.528, 7.444, 15.966], [8.174, 8.384, 13.9], [1.587, 3.419, 16.64], [6.667, 3.58, 12.128], [3.427, 1.759, 12.612], [7.261, 4.961, 18.322], [6.384, 2.07, 14.464], [5.419, 3.668, 16.609], [2.084, 9.722, 16.099], [5.976, 10.461, 16.176], [4.947, 6.526, 10.708], [2.022, 6.183, 15.755], [7.181, 5.613, 15.868]]}, "structure_after_r2SCAN": {"cell_angstrom": [10.5, 10.5, 29.0], "elements": "O Si O Si O O Si Si O Si O Si O O O O Si O O O O Si Si O O O Si O O O O O Si O O O O Si O O O O Si O O Si Si Si O O O Si O O Si O O O O O O Si Si O O O O O Si Si Si Si O O O O O Hf O Hf O Hf O O O O Hf O O O Hf O O O Hf Hf O O O O O Hf O O O Hf O O O O O Hf Hf Hf Hf Hf Hf O O Hf O O O O Hf Hf O Hf O O Hf O Hf O O O O Hf Hf Hf O O O O Pm Lu Lu O Lu Pm O O O O Pm Lu O O O O O O O Pm", "tags": "11000111100000111010100001100110101010001001010000001100100111111111110012121112111122121221121111122122122212211212212221221212222211112212121111111111111111111111", "positions_angstrom": [[2.055, 0.294, 10.084], [9.148, 8.978, 17.546], [5.775, 4.204, 5.514], [0.482, 7.724, 6.157], [7.397, 4.171, 7.524], [5.337, 1.326, 11.478], [5.784, 0.916, 9.985], [4.783, 7.931, 11.684], [9.522, 4.329, 11.888], [7.151, 4.893, 6.077], [1.87, 5.605, 8.393], [2.647, 4.184, 8.403], [4.549, 8.046, 6.415], [10.038, 4.964, 7.389], [6.654, 2.287, 9.547], [6.966, 5.072, 10.34], [6.352, 6.391, 9.758], [0.224, 9.252, 5.613], [7.438, 7.656, 9.701], [6.677, 8.81, 7.528], [6.338, 8.239, 12.115], [1.114, 0.074, 6.065], [10.056, 5.0, 5.757], [2.691, 8.866, 8.318], [0.391, 0.531, 7.434], [9.037, 6.954, 11.884], [9.649, 8.294, 14.602], [0.072, 7.45, 7.733], [1.223, 1.496, 5.284], [10.243, 5.908, 9.897], [8.764, 2.101, 12.584], [8.544, 4.627, 5.253], [3.286, 9.866, 9.528], [0.797, 4.043, 5.277], [4.004, 9.036, 10.748], [3.434, 2.932, 5.568], [6.863, 10.212, 9.82], [5.918, 7.465, 7.046], [4.088, 4.281, 7.667], [10.306, 6.548, 5.275], [0.535, 8.643, 13.816], [8.363, 1.619, 7.619], [0.286, 5.98, 8.413], [1.098, 5.834, 12.225], [2.669, 10.062, 6.119], [7.662, 7.371, 12.671], [9.507, 0.617, 8.241], [7.537, 9.067, 8.874], [5.611, 6.534, 8.338], [2.092, 7.518, 6.105], [8.942, 9.605, 8.346], [4.738, 3.371, 6.471], [7.955, 7.755, 17.178], [9.947, 1.136, 9.691], [7.131, 2.637, 8.008], [1.788, 3.089, 7.531], [2.855, 3.902, 9.979], [5.706, 2.26, 7.241], [6.842, 6.506, 6.109], [10.436, 0.648, 14.221], [4.457, 0.442, 9.111], [0.627, 0.78, 10.722], [0.79, 10.163, 13.246], [9.587, 6.738, 14.889], [3.805, 7.38, 12.82], [2.256, 10.777, 13.073], [7.11, 5.979, 13.298], [0.839, 2.204, 11.519], [10.161, 2.92, 12.498], [10.142, 5.809, 11.51], [1.808, 2.898, 5.893], [3.081, 8.616, 6.753], [9.17, 8.276, 19.173], [2.37, 9.42, 23.296], [9.483, 0.529, 19.733], [5.87, 9.418, 23.292], [4.108, 8.812, 17.419], [0.606, 7.345, 19.174], [0.5, 6.03, 17.633], [4.121, 3.021, 22.858], [9.013, 2.625, 18.478], [4.261, 1.717, 19.071], [7.99, 10.2, 17.783], [0.857, 3.698, 18.713], [4.123, 4.49, 21.467], [7.622, 4.489, 21.476], [5.554, 4.481, 18.092], [2.379, 6.978, 23.24], [3.913, 1.104, 17.225], [0.62, 4.493, 21.479], [7.619, 3.016, 22.862], [10.598, 10.145, 11.744], [5.813, 0.438, 19.644], [9.369, 6.976, 23.247], [4.081, 7.368, 19.119], [0.474, 1.805, 19.091], [0.968, 1.073, 17.32], [9.274, 9.317, 15.813], [2.361, 5.979, 19.563], [2.374, 4.169, 23.288], [7.624, 1.764, 21.276], [5.248, 2.088, 15.609], [4.128, 7.019, 21.282], [0.612, 1.767, 21.281], [2.339, 8.472, 19.162], [5.873, 5.608, 21.764], [0.618, 9.739, 21.482], [7.623, 7.017, 21.285], [4.18, 6.018, 17.624], [4.119, 9.739, 21.475], [9.368, 4.168, 23.296], [9.557, 4.496, 17.992], [2.321, 4.929, 17.596], [4.121, 8.27, 22.868], [2.272, 9.967, 17.622], [0.62, 8.272, 22.875], [9.37, 5.609, 21.772], [2.386, 0.784, 19.517], [5.871, 1.725, 23.228], [7.62, 8.269, 22.872], [4.119, 1.764, 21.276], [6.013, 8.188, 18.922], [7.622, 9.736, 21.478], [5.872, 6.975, 23.241], [6.124, 9.068, 16.993], [0.618, 3.021, 22.866], [6.172, 2.601, 18.498], [5.871, 10.852, 21.759], [0.622, 7.02, 21.29], [9.368, 9.42, 23.3], [2.368, 10.856, 21.765], [5.868, 4.167, 23.288], [7.596, 6.927, 19.169], [3.744, 3.597, 18.548], [0.565, 3.246, 13.795], [9.377, 5.77, 19.664], [2.368, 1.729, 23.232], [9.368, 10.856, 21.766], [7.668, 1.228, 19.121], [2.373, 5.609, 21.766], [9.289, 4.436, 16.038], [9.366, 1.726, 23.239], [0.34, 8.918, 17.702], [5.796, 5.776, 19.7], [8.07, 0.599, 14.241], [0.589, 5.084, 14.959], [1.66, 1.646, 15.307], [4.366, 3.932, 12.354], [3.169, 5.378, 11.522], [3.467, 7.879, 15.139], [3.677, 2.056, 14.457], [5.811, 7.747, 15.59], [8.288, 8.603, 13.636], [1.726, 3.636, 16.192], [6.728, 3.614, 12.091], [3.464, 1.97, 12.339], [7.516, 5.269, 17.902], [6.555, 2.305, 14.128], [5.688, 4.039, 16.135], [2.322, 9.834, 15.683], [6.239, 10.767, 15.813], [4.951, 6.624, 10.694], [2.283, 6.153, 15.74], [7.434, 5.892, 15.598]]}, "notes_on_the_results": {"known_limit": "Where our DFT code holds a lanthanide's 4f shell in the core, it uses pslibrary's PAW files with an added f projector. That projector was set by agreement with VASP, so a repeat in VASP isn't wholly independent. "}, "run_times": ["melt and quench of 2 cells with the learned potential PET-MAD, 64 runs (164 atoms): 2,799 to 5,466 s each on 4 vCPUs (AMD EPYC, Intel Xeon).", "r²SCAN relaxation in our DFT code, 128 runs (164 atoms): 192 to 1,588 s each on 16 vCPUs (AMD EPYC, Intel Xeon).", "HSE06 single point in our DFT code, 4 runs (164 atoms): 889 to 1,066 s each on 16 vCPUs (Intel Xeon)."]}